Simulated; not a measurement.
{"formula": "Be4Si2O7(OH)2", "space_group": "Cmc2_1", "property": "a first look at the mean thermal expansion and, from orthorhombic up, each axis's", "method": {"name": "quasi-harmonic phonons in a learned potential, starting from the crystal as relaxed in r²SCAN", "program": "the learned potential PET-OMat", "settings": {"potential": "PET-OMat"}, "run_in": "PET-OMat", "by_quantity": ["bulk modulus: PET-OMat, Reuss's bound at 300 K, on a structure that the potential relaxed and DFT didn't", "Grüneisen parameter: PET-OMat, quasi-harmonic to first order, on a structure that the potential relaxed and DFT didn't, at 300 K", "heat capacity: PET-OMat, quasi-harmonic to first order, at constant pressure, on a structure that the potential relaxed and DFT didn't, at 300 K", "linear thermal expansion: PET-OMat, quasi-harmonic to first order, on a structure that the potential relaxed and DFT didn't, at 300 K; a mean over directions", "mean linear thermal expansion: PET-OMat, quasi-harmonic to first order, on a structure that the potential relaxed and DFT didn't; a mean over directions"], "in_general": "The potential, not DFT, relaxes the crystal, whose phonons are calculated with it pulled and pushed. Grüneisen's relation gives the expansion, at the volume of 0 K. A potential's phonons can change erratically with strain. Which axis expands most is often wrong. The potential gives the forces and stresses. Our own scripts relax the crystal and take its compliance and force constants by finite differences, phonopy interpolates those, and the scripts sum over the modes.", "caveats": ["This first-order formula was chosen here over the full quasi-harmonic one because it matched measured expansions better, and this crystal may have been among those compared."]}, "caution": "Some of these results are doubtful; see the notes after them.", "values": {"mean_linear_thermal_expansion_at_300_K_by_a_learned_potential_in_10⁻⁶/K": 6.5, "mean_linear_thermal_expansion_from_300_to_1000_K_by_a_learned_potential_in_10⁻⁶/K": 9.8, "mean_Grüneisen_parameter_at_300_K_by_a_learned_potential": 0.58, "thermal_pressure_coefficient_at_300_K_by_a_learned_potential_in_MPa/K": 1.41, "Reuss_bulk_modulus_at_300_K_by_a_learned_potential_in_GPa": "72.9 (and 71.0 at 0 K without vibrations)", "heat_capacity_at_constant_pressure_at_300_K_by_a_learned_potential_in_J/(K·mol_of_atoms)": 13.7, "thermal_expansion_along_a_at_300_K_by_a_learned_potential_in_10⁻⁶/K": 5.3, "thermal_expansion_along_b_at_300_K_by_a_learned_potential_in_10⁻⁶/K": 13.1, "thermal_expansion_along_c_at_300_K_by_a_learned_potential_in_10⁻⁶/K": 1.0}, "structure": {"cell": {"a": 8.703, "b": 15.224, "c": 4.564}, "sites": [["Be", "8b", 0.1723, 0.0528, 0], ["Be", "8b", 0.1737, 0.2797, 0.4949], ["H", "4a", 0, 0.1336, 0.7932], ["H", "4a", 0, 0.1997, 0.2804], ["Si", "8b", 0.1749, 0.3859, 0.9966], ["O", "4a", 0, 0.089, 0.9438], ["O", "4a", 0, 0.2439, 0.433], ["O", "4a", 0, 0.4159, 0.9345], ["O", "8b", 0.2065, 0.2905, 0.8448], ["O", "8b", 0.2085, 0.0429, 0.3499], ["O", "8b", 0.2098, 0.3757, 0.345]], "relaxed_in": "r²SCAN", "starting_structure": "a measured one from the Crystallography Open Database"}, "notes_on_the_results": {"notes": ["Thermal expansion, quasi-harmonic to first order, in the learned potential PET-OMat, which learned PBE. The potential itself relaxed the crystal, to 9.22 Å³ per atom, and every value here is for that structure, which DFT didn't relax. The phonons are on a dense mesh, with the crystal pulled and pushed a little. The axes are those of its cell in Cmc2_1, with a = 8.78, b = 15.44 and c = 4.62 Å. The values along them are very unsure: the length of our pulls alone can part two equivalent directions by 10 × 10⁻⁶/K, as it did when hcp Zr was treated as orthorhombic. It leaves out electrons, spins, defects, melting and other changes of phase, and any anharmonicity beyond the modes' shift with strain.", "At 300 K the mean linear coefficient is 6.5 × 10⁻⁶/K: 5.3 along a, 13.1 along b and 1.0 along c. The mean coefficient is 1.1 at 100 K, 3.9 at 200 K, 8.2 at 400 K, 9.3 at 500 K, 10.5 at 700 K and 11.2 at 1000 K, and averages 9.8 from 300 to 1000 K. The modes and the stiffness are kept as at 0 K, so a real crystal's coefficient usually rises further when hot.", "At 300 K the coefficient is the mean Grüneisen parameter, 0.58, times the heat capacity, 2.43 J/(K cm³), over three times the bulk modulus, 72.7 GPa by Reuss's bound, all at the volume that zero-point motion gives at 0 K. The first two multiply to the thermal pressure coefficient, by which the pressure rises at fixed volume: 1.41 MPa/K.", "The lowest third of the modes, at 262 cm⁻¹ on average and with 74% of their kinetic energy on O, have a Grüneisen parameter of 0.36, and add 2.1 × 10⁻⁶/K to the mean coefficient. For the middle third (581 cm⁻¹, 46% on O) those are 0.91 and 3.4, and for the highest (1229 cm⁻¹, 38% on O) 0.59 and 0.9.", "If the cell were held, the thermal pressure would grow by 1.37 along a, 1.87 along b and 0.58 along c, in MPa/K. The compliances that turn that into strain, at the volume of 0 K, are S₁₁ = 4.73, S₂₂ = 7.46, S₃₃ = 4.57, S₁₂ = −0.44, S₁₃ = −0.61 and S₂₃ = −0.46 per TPa.", "Zero-point motion changes the static crystal's volume by +1.40%, and warming to 300 K by a further +0.24%. That takes the bulk modulus from the static crystal's 71.0 GPa to 72.9. The heat capacity at 300 K is 13.7 J/(K·mol of atoms) at constant volume, and 13.7 at constant pressure."], "on_the_method": {"caveats": ["The phonons are on a dense mesh, with the crystal pulled and pushed a little. The axes are those of its cell in Cmc2_1, with a = 8.78, b = 15.44 and c = 4.62 Å. The values along them are very unsure: the length of our pulls alone can part two equivalent directions by 10 × 10⁻⁶/K, as it did when hcp Zr was treated as orthorhombic. It leaves out electrons, spins, defects, melting and other changes of phase, and any anharmonicity beyond the modes' shift with strain."]}}, "run_times": {"this_calculation": ["The learned potential PET-OMat, relaxation (34 atoms): 16 s on 4 vCPUs (AMD EPYC).", "The learned potential PET-OMat, relaxation, and quasi-harmonic phonons in supercells (34-atom unit cell): 5.3 min on 16 vCPUs (AMD EPYC).", "Together these used 85 vCPU-minutes."]}}